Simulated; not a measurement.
{"formula": "AlP3N3HBr4Cl6", "space_group": "P-1", "property": "band gap under pressure", "method": {"name": "r²SCAN+rVV10, from cells of slightly less and more volume with the shape and atoms relaxed, at 0 K", "program": "dft", "known_error": "In our tests of r²SCAN on nine mostly stiff crystals without moments, the gap's dE/d ln V was on average 1.0 eV from the measured one and its dE/dP 7 meV per GPa, though a soft crystal's error per GPa can be many times that."}, "notes": ["Its molecules, chains or layers are only weakly bound to one another, so the modulus, and any slope per GPa, is rough.", "The remaining notes are on the crystal's structure and ground state.", "In a crystal of molecules, the gap in r²SCAN+rVV10 was typically 35 to 45% narrower than by G₀W₀ in our tests."], "caution": "Some of these results are doubtful; see the notes after them.", "values": {"gap_slope_with_pressure_meV_per_GPa": 75.1, "gap_slope_with_log_volume_eV": -0.67, "least_direct_gap_slope_with_log_volume_eV": -0.7, "hydrostatic_bulk_modulus_GPa": 8.9}, "structure": {"cell": {"a": 7.617, "b": 9.842, "c": 12.335, "alpha": 84.59, "beta": 85.08, "gamma": 73.24}, "sites": [["Al", "2i", 0.1982, 0.2483, 0.1743], ["P", "2i", 0.1395, 0.2451, 0.6849], ["P", "2i", 0.4044, 0.3533, 0.7846], ["P", "2i", 0.4832, 0.2356, 0.582], ["N", "2i", 0.1998, 0.3255, 0.7821], ["N", "2i", 0.3031, 0.1845, 0.6023], ["N", "2i", 0.4804, 0.6753, 0.3259], ["H", "2i", 0.0967, 0.3744, 0.8377], ["Br", "2i", 0.029, 0.2573, 0.3394], ["Br", "2i", 0.0733, 0.1482, 0.05], ["Br", "2i", 0.1875, 0.4795, 0.1039], ["Br", "2i", 0.5013, 0.123, 0.1952], ["Cl", "2i", 0.0346, 0.0965, 0.7564], ["Cl", "2i", 0.07, 0.6148, 0.3844], ["Cl", "2i", 0.3039, 0.9324, 0.44], ["Cl", "2i", 0.3556, 0.5512, 0.8214], ["Cl", "2i", 0.5315, 0.2359, 0.9091], ["Cl", "2i", 0.5227, 0.6495, 0.5603]], "relaxed_in": "r²SCAN+rVV10", "starting_structure": "a calculated one from the Materials Cloud three-dimensional crystals database, as copied in the data set Massive Atomic Diversity"}, "ground_state": {"method": "r²SCAN+rVV10", "program": "dft", "energy_above_hull_meV_per_atom": 13, "band_gap_eV": 3.77, "magnetic_order": "none"}, "notes_on_the_results": {"notes": ["With 2% less and more volume (steps of 0.02 in ln V), and the shape and atoms relaxed, the pressure changes by +0.19 and −0.16 GPa, which is a bulk modulus of 8.9 GPa. Each 1% of volume changes a by 0.39%, b by 0.17% and c by 0.42%, and the angles too.", "The r²SCAN+rVV10 gap changes by +14 meV when squeezed and by −13 meV when stretched, so dE/d ln V is −0.67 eV and dE/dP is 75.1 meV per GPa.", "The least direct gap changes by +14 meV when squeezed and by −14 meV when stretched, so its dE/d ln V is −0.70 eV and its dE/dP is 79.4 meV per GPa.", "A slope of under 1 eV in the volume is within the method's error, so even its sign is unsure.", "The remaining notes are on the crystal's structure and ground state.", "The crystal's relaxation moved far from the starting structure."]}, "run_times": {"this_property": ["r²SCAN+rVV10 relaxation in a fixed cell, 11 runs (36 atoms, 60 k-points): from 38 s (4 steps) to 3.6 min (7 steps) on 16 vCPUs, summing to 21 min.", "r²SCAN+rVV10 single point with band energies, 3 runs (36 atoms, 12 k-points, bands at 55 k-points): 31 to 60 s each on 16 vCPUs (Intel Xeon), summing to 2.4 min.", "Together these used 6.2 vCPU-hours."]}}